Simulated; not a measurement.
{"formula": "Y3MgCo", "space_group": "P-1", "property": "orbital make-up of the electronic states", "method": {"name": "r²SCAN, with Löwdin's projections of the states", "program": "our DFT code", "known_error": "In our tests on 61 crystals, our DFT code and VASP agreed within 0.05 eV on a centre and 1 point on a share nine times in ten, but another choice of orbitals often changes a share by 10 to 60% of itself, and typically moves a centre by 0.1 eV, or by 0.3 for an early metal's d and 0.7 for a metal's p."}, "notes": ["Our DFT code projects the states on free atoms' orbitals, made orthogonal by Löwdin's method, and our own script averages over energy, so counts and shares are approximate.", "A shell's centre is the mean energy of the middle 80% of its filled states, over all its element's atoms, and its marks are the means around their 10% and 90% points. Its count includes its share of the bonds, so a formally empty shell has one too.", "Energies are from the Fermi level, and states are counted down to −12 eV, or −17 for Y 4d. A shell may have gaps between its marks, so its centre is a mean and needn't be a level. Weight in a distant band can pull a mark far out, and the centre too.", "Densities of states are of both spins, and are converged to about 5%, except beside narrow peaks and in dips. Those at the Fermi level are averaged over about 0.1 eV, so beside a steep edge they take in its tail.", "The rest of the states lies in shells that aren't named, such as most elements' outer s, or in no orbital, as between the atoms. Most metals' empty p shells aren't projected on, so their neighbours' counts and shares take in part of that weight.", "The d shell of Y is wide enough to take in part of the neighbours' states, so its weight in the filled states and at the Fermi level can be too high.", "The remaining notes are on the crystal's structure and ground state.", "r²SCAN puts the magnetic metals Cr, Fe and Co too low in energy beside many of their compounds, so one that has been made can seem unstable, most of all where that element is among its competing phases.", "r²SCAN can give a metal moments that are too large, or that the real one lacks, and can choose the wrong order."], "structure": {"cell": {"a": 5.574, "b": 6.37, "c": 8.663, "alpha": 71.44, "beta": 78.39, "gamma": 66.02}, "sites": [["Y", "2i", 0.0204, 0.1833, 0.1032], ["Y", "2i", 0.3668, 0.4673, 0.2272], ["Y", "2i", 0.3702, 0.163, 0.6901], ["Mg", "2i", 0.106, 0.7429, 0.5267], ["Co", "2i", 0.4615, 0.8429, 0.9859]], "relaxed_in": "r²SCAN", "starting_structure": "a calculated one from the Alexandria database"}, "values": {"filled_shells": {"Y 4d": {"electrons_per_atom": 2.2, "centre_eV": -1.32, "lower_mark_eV": -3.0, "upper_mark_eV": -0.2}, "Co 3d": {"electrons_per_atom": 7.9, "centre_eV": -2.08, "lower_mark_eV": -3.2, "upper_mark_eV": -0.9}}, "states_at_the_fermi_level_per_eV_per_atom": 0.87, "mean_states_per_eV_per_atom_in_ranges_from_the_fermi_level": {"−1.5 to 0 eV": 0.97, "−0.3 to 0 eV": 0.94, "0 to 0.3 eV": 0.86, "0 to 1.5 eV": 1.03}, "shares_at_the_fermi_level_percent": {"Y 4d": 68, "Co 3d": 11, "the rest": 20}, "states_at_the_fermi_level_per_eV_per_atom_of_its_element": {"Y 4d": 0.99, "Co 3d": 0.49}}, "ground_state": {"method": "r²SCAN", "program": "our DFT code", "energy_above_hull_meV_per_atom": 64, "magnetic_order": "antiferromagnetic"}, "notes_on_the_results": {"notes": ["Within 1.5 eV of the Fermi level the density of states, per eV and atom and averaged over about 0.1 eV, is highest (1.30) at +0.65 eV. Within 1.5 eV of the Fermi level it is lowest (0.83) at +0.10 eV."]}, "run_times": {"this_property": ["Our DFT code, r²SCAN single point with density of states (20 atoms, 120 k-points, 616-point k-mesh for the density of states, spin-polarised): 4.4 min on 16 vCPUs (AMD EPYC)."]}}